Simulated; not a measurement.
{"formula": "RbCrH2F6", "space_group": "C2/c", "property": "refractive index and optical absorption", "method": {"name": "r²SCAN+U+rVV10 by independent particles, moved to HSE06's gap, without excitons, local fields, phonons or spin–orbit coupling", "program": "dft", "known_error": "We have no test on magnets, and in our tests on 54 other crystals with direct gaps over 1.2 eV, it missed the refractive index measured below the gap by 3% on average."}, "notes": ["In a magnet one shift for all transitions is crude, and those within an ion's own shell, which colour many such crystals, are missing. Local fields would lower the index and the absorption most for light polarised perpendicular to its layers. In our tests on four layered semiconductors, that index less the one within the layers was 0.2 to 0.6 too high, so a large birefringence may be half the real one, and a small one many times too small or of the wrong sign.", "The onsets share the error of HSE06's gap. In our tests on 44 magnetic insulators of 3d metals, HSE06 missed the measured gap, mostly an edge of absorption, by 0.7 eV on average, and was usually too wide.", "Coordinates of k are in the reciprocal axes of the conventional cell.", "The remaining notes are on the crystal's structure and ground state.", "In our tests on five chlorides and bromides, the gap in r²SCAN with a U was up to 1.5 eV too narrow. We have tested no fluoride, whose gap may be several eV too narrow.", "r²SCAN+U+rVV10 can choose the wrong magnetic order, or give one to a crystal that really has none."], "caution": "The crystal's structure or ground state is in some doubt; see the notes after the results.", "structure": {"cell": {"a": 9.742, "b": 10.057, "c": 5.439, "beta": 101.01}, "sites": [["Rb", "4e", 0, 0.1531, 0.25], ["Cr", "4e", 0, 0.5681, 0.25], ["H", "8f", 0.1482, 0.1738, 0.8091], ["F", "8f", 0.0991, 0.4306, 0.4709], ["F", "8f", 0.1206, 0.3018, 0.9161], ["F", "8f", 0.1477, 0.0875, 0.7296]], "relaxed_in": "r²SCAN+U+rVV10 (U = 1 eV on Cr)", "starting_structure": "a calculated one from the Alexandria database"}, "values": {"refractive_index_at_long_wavelengths": 1.44, "electronic_permittivity": 2.06, "refractive_index_at_589_nm": 1.44, "refractive_index_at_589_nm_by_polarisation": {"at 5° from a": 1.41, "nearly perpendicular to the ab plane": 1.46, "along b": 1.46}, "birefringence_at_long_wavelengths": 0.052, "birefringence_at_589_nm": 0.053, "abbe_number": 78, "onset_of_direct_absorption_at_1_per_μm_eV": 5.72, "onset_above_band_gap_eV": 0.34, "onset_of_direct_absorption_at_10_per_μm_eV": 8.29, "direct_absorption_at_589_nm_per_μm": 0, "efficiency_of_an_ideal_solar_cell_0.5_μm_thick_by_direct_absorption_percent": 0.0}, "ground_state": {"method": "r²SCAN+U+rVV10", "program": "dft", "energy_above_hull_meV_per_atom": 45, "magnetic_order": "ferromagnetic", "kind_of_order_is_decided_in_this_method": false}, "notes_on_the_results": {"notes": ["Every transition is moved up by 1.80 eV, which makes the least direct gap 5.41 eV, as in HSE06. The band gap in HSE06 is 5.38 eV, and without phonons nothing is absorbed between the two.", "The transition across r²SCAN+U+rVV10's least direct gap, at the zone-boundary point k = (0.5, 0.5, 0), is forbidden or nearly so: its Kane energy 2|p|²/m is under 0.01 eV. No transition at that point up to 3.0 eV higher has a mean Kane energy of 1 eV.", "Direct absorption that is under 1 per μm, but can still matter in a thick piece, begins at the least direct gap of 5.41 eV.", "Some polarisation reaches 1 per μm at 5.52 eV, and each has done so by 6.11 eV. But they don't all reach it at once until 7.85 eV.", "Up to 12 eV, the mean ε₂, smoothed by 0.1 eV, has peaks of 0.11 at 6.2 eV, 1.9 at 9.2 eV, 1.7 at 9.7 eV and 1.1 at 11.6 eV.", "The remaining notes are on the crystal's structure and ground state.", "The magnetic order is undecided, since the lowest states are too close to rank with confidence."]}, "run_times": {"this_property": ["HSE06 single point with band energies (20 atoms, 24 k-points, bands at 4 k-points, spin-polarised): 25 s on 16 vCPUs (AMD EPYC).", "r²SCAN+U+rVV10 single point with independent-particle optics (20 atoms, 192 k-points, 138 bands, k·p interpolation between the k-points, spin-polarised): 78 s on 16 vCPUs (Intel Xeon).", "r²SCAN+U+rVV10 single point with independent-particle optics (20 atoms, 192 k-points, 1 k-point for the optics, 44 empty bands, spin-polarised): 61 s on 16 vCPUs (Intel Xeon).", "Together these used 44 vCPU-minutes."]}}